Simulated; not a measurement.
{"material": "amorphous SiO₂/largely crystalline HfO₂ with an oxide layer of 50% Li and 50% Ti", "family": "dipole layers between amorphous silica and largely crystalline hafnia", "design": {"dopant": "Li", "codopant": "Ti", "share": 50}, "added_cations_1e14_per_cm2": {"Li": 3.63, "Ti": 3.63}, "method": "Learned potentials made this structure. NEP89 quenched the two films, and PET-MAD relaxed them, and then, with every mass set to 25 u, melted the middle of the stack at 5000 K, held it at 3200 K for 4.5 ps, cooled it to 1400 K in 9 ps and then to 100 K, and relaxed it. r²SCAN at 500 eV (PAW, Γ point, dipole correction) then relaxed it for up to 12 steps, towards 0.12 eV/Å. Atoms tagged 0 stayed where the potentials put them, and those tagged 2 moved as one body. The undoped stacks' and crystalline oxides' values were calculated beforehand in the DFT code, with the same PAW files. A threshold shift is the vacuum step of a blank, which is the same stack with a layer of HfO₂, less this stack's.", "check_against_measurements": "This method missed its check: for six elements, differences between mean shifts were 0.32 V off, where 0.25 was allowed and predicting no change gives 0.44. That supports a large change's direction, and not its size. The other quantities are unchecked. No measured shift was compared for Li. Measured with Ti alone, in other stacks: about +0.25 V for 1 nm of its oxide (Maeng et al., Applied Physics Letters 96, 082905, 2010).", "limits": "There is no silicon channel, gate metal or fixed charge, and the layer was put at the interface by hand. The potentials have no explicit long-range electrostatics. PET-MAD's energies favour large dipoles more than r²SCAN's do, so it probably exaggerates differences between layers. The slab's free faces can set its gap. The melt's height is fixed by an assumed volume for each oxide, which the added thickness mostly repeats.", "note": "This is one small glass. Its step scatters from glass to glass by 0.6 to 1.2 V, depending on the layer, so only the mean of many is a prediction. A state's shares are as the DFT code divides it among the atoms, and another division would give other shares.", "zero_of_the_shifts": "The blank only adds HfO₂ to HfO₂, which should shift nothing, yet its vacuum step lies 0.26 ± 0.05 V from that of the stack with no layer, for an unknown cause. So the zero of these shifts is unsure by about that much, and those from the blank were mostly more negative than the measured ones.", "threshold_shift_of_all_cells_V": {"mean": -0.652, "standard_error": 0.075, "cells": 128, "mean_from_the_stack_with_no_layer": -0.387}, "r2SCAN": {"vacuum_step_hafnia_less_silica_eV": -0.135, "slab_gap_eV": 3.572, "highest_filled_state_shares": {"Si": 0.0, "O": 0.95, "Hf": 0.04, "Ti": 0.01, "Li": 0.0}, "lowest_empty_state_shares": {"Si": 0.01, "O": 0.23, "Hf": 0.03, "Ti": 0.73, "Li": 0.0}, "threshold_shift_V": -0.262, "largest_force_left_eV_per_angstrom": 0.076, "dopants": {"Li": {"effective_coordination_number": 3.75, "oxygen_bond_angstrom": 2.005, "share_of_its_oxygens_on_Si": 0.75, "share_of_its_oxygens_on_Hf": 0.69}, "Ti": {"effective_coordination_number": 4.2, "oxygen_bond_angstrom": 1.86, "share_of_its_oxygens_on_Si": 0.44, "share_of_its_oxygens_on_Hf": 0.67}}, "Si_O_Si_bridges": 37, "oxygens_on_one_Si": 23, "O_O_bonds": 0}, "structure_from_the_learned_potentials": {"cell_angstrom": [10.5, 10.5, 29.0], "elements": "Si O O Si Si Si Si O O Si Si O Si O O O O O O Si O O Si O O O O Si O Si O Si O O O O O O Si O O O Si O Si O Si Si O Si O Si Si O O Si O O O O O O O Si O Si O O O O O O O O O O Hf O O O O O O Hf Hf O Hf Hf Hf Hf O Hf O O Hf Hf Hf O O O O O O Hf Hf O O O O O O O Hf O O Hf O O O O O Hf O Hf O O O O O O O Hf O Hf O Hf Hf O O O Hf O Hf Hf O Ti Li Ti O Li O Ti O O O O O Li Ti O O Li", "tags": "111001111100101010001101100110101000101010111000011100101001101101110101111211211211111112111211211121221121112122111221211122121221121121112211111111111111111111", "positions_angstrom": [[4.69, 8.352, 16.927], [2.795, 8.72, 12.976], [5.23, 9.997, 14.125], [3.596, 3.694, 6.568], [5.059, 10.08, 8.387], [8.95, 8.534, 15.285], [1.287, 5.618, 15.835], [1.963, 6.832, 16.612], [10.368, 9.115, 14.728], [1.734, 9.804, 12.446], [6.963, 6.134, 8.155], [6.933, 4.547, 8.445], [9.625, 9.888, 11.117], [4.485, 0.013, 5.177], [0.175, 5.493, 11.836], [4.47, 0.942, 7.691], [2.243, 0.218, 11.194], [0.477, 1.61, 7.834], [4.698, 9.013, 7.24], [1.615, 8.083, 7.026], [1.146, 5.732, 14.233], [10.163, 6.031, 9.312], [4.222, 6.594, 6.52], [0.1, 3.006, 12.388], [8.856, 4.014, 10.256], [10.227, 4.294, 7.177], [6.672, 10.283, 8.554], [6.702, 0.142, 14.388], [3.37, 4.689, 10.516], [5.058, 1.201, 6.174], [3.565, 6.343, 12.595], [3.952, 9.093, 5.776], [10.084, 10.472, 9.664], [4.401, 7.62, 5.24], [2.312, 8.982, 5.817], [0.42, 6.954, 6.954], [2.215, 4.076, 12.878], [8.428, 6.353, 7.452], [3.032, 3.6, 9.388], [5.656, 6.439, 7.263], [0.39, 9.067, 11.82], [4.059, 3.789, 8.115], [3.677, 0.747, 10.665], [3.2, 2.082, 9.882], [7.582, 3.409, 9.417], [4.502, 2.638, 5.723], [7.608, 0.792, 7.655], [0.862, 3.185, 7.652], [8.03, 2.126, 8.526], [7.359, 7.617, 10.933], [1.368, 0.448, 13.525], [9.509, 5.468, 10.69], [9.959, 5.845, 7.693], [2.048, 3.235, 6.551], [8.349, 8.924, 10.92], [10.395, 0.1, 8.088], [6.846, 7.157, 9.434], [1.39, 3.783, 9.078], [3.802, 5.15, 5.919], [4.29, 10.004, 9.789], [7.133, 1.025, 13.099], [8.996, 0.065, 7.226], [9.674, 4.226, 14.168], [3.462, 4.813, 12.125], [0.916, 9.347, 7.827], [0.534, 4.462, 13.083], [4.733, 1.156, 11.774], [9.443, 0.762, 11.925], [6.688, 1.162, 6.339], [8.321, 6.359, 11.34], [2.917, 7.122, 7.435], [6.511, 2.834, 10.493], [5.909, 4.166, 18.013], [1.492, 3.034, 19.182], [4.085, 2.202, 14.214], [6.724, 10.482, 23.823], [4.737, 7.859, 13.403], [7.886, 6.11, 17.612], [8.654, 5.758, 22.183], [8.005, 0.587, 17.346], [8.882, 9.725, 19.37], [9.918, 3.718, 21.442], [6.68, 8.038, 19.66], [2.459, 0.374, 17.862], [8.478, 5.152, 15.522], [5.869, 6.227, 14.125], [9.883, 0.264, 17.94], [6.293, 6.105, 18.8], [0.16, 2.075, 20.532], [5.252, 5.558, 22.692], [10.338, 5.149, 18.942], [5.516, 2.033, 20.789], [3.52, 7.486, 20.343], [3.565, 9.149, 22.651], [2.678, 7.111, 18.619], [10.324, 5.628, 20.924], [7.591, 7.336, 21.477], [4.201, 2.815, 19.431], [6.83, 3.992, 15.595], [4.296, 8.023, 15.416], [6.636, 4.559, 23.666], [0.825, 1.624, 16.951], [0.356, 7.259, 21.947], [5.484, 9.6, 22.632], [0.18, 3.505, 17.667], [5.847, 9.379, 17.308], [7.398, 2.424, 21.733], [6.279, 5.747, 20.816], [3.136, 5.126, 18.798], [3.544, 0.228, 19.638], [1.976, 2.221, 21.568], [9.086, 7.145, 20.031], [2.728, 0.293, 21.395], [6.05, 7.628, 22.803], [8.814, 3.454, 16.846], [9.705, 6.99, 18.087], [1.785, 4.14, 16.376], [6.37, 0.014, 21.015], [4.61, 3.845, 21.669], [0.841, 7.782, 19.166], [3.498, 6.289, 23.195], [2.874, 3.811, 20.562], [0.853, 9.747, 17.003], [6.917, 10.03, 18.913], [8.533, 9.015, 22.094], [9.877, 0.55, 21.538], [9.665, 1.312, 14.895], [8.889, 2.145, 23.772], [2.685, 0.046, 15.67], [1.825, 5.384, 21.16], [4.445, 1.035, 22.219], [7.108, 2.417, 17.149], [7.757, 9.508, 14.768], [8.166, 0.674, 22.653], [9.551, 2.147, 18.877], [10.21, 9.01, 20.841], [8.29, 3.801, 22.868], [3.298, 8.893, 17.674], [0.922, 0.284, 19.451], [6.425, 1.566, 18.959], [2.448, 7.417, 21.95], [1.443, 9.348, 21.699], [3.969, 3.788, 17.529], [8.979, 2.22, 13.283], [6.124, 7.926, 11.932], [5.991, 2.469, 12.174], [2.831, 3.489, 14.666], [4.272, 0.92, 15.265], [6.292, 1.242, 15.593], [2.305, 8.571, 15.836], [4.827, 4.026, 12.57], [0.667, 0.262, 15.2], [10.263, 5.611, 16.51], [7.236, 3.463, 13.139], [4.803, 6.924, 17.748], [4.238, 4.489, 15.62], [8.612, 7.02, 14.848], [1.699, 7.059, 12.788], [5.562, 4.534, 14.362], [9.082, 8.549, 16.928], [3.86, 1.8, 17.023], [0.657, 1.712, 11.203]]}, "structure_after_r2SCAN": {"cell_angstrom": [10.5, 10.5, 29.0], "elements": "Si O O Si Si Si Si O O Si Si O Si O O O O O O Si O O Si O O O O Si O Si O Si O O O O O O Si O O O Si O Si O Si Si O Si O Si Si O O Si O O O O O O O Si O Si O O O O O O O O O O Hf O O O O O O Hf Hf O Hf Hf Hf Hf O Hf O O Hf Hf Hf O O O O O O Hf Hf O O O O O O O Hf O O Hf O O O O O Hf O Hf O O O O O O O Hf O Hf O Hf Hf O O O Hf O Hf Hf O Ti Li Ti O Li O Ti O O O O O Li Ti O O Li", "tags": "111001111100101010001101100110101000101010111000011100101001101101110101111211211211111112111211211121221121112122111221211122121221121121112211111111111111111111", "positions_angstrom": [[4.566, 7.95, 16.932], [2.787, 8.472, 12.829], [5.178, 9.673, 14.061], [3.596, 3.694, 6.568], [5.059, 10.08, 8.387], [8.858, 8.181, 15.238], [1.17, 5.23, 15.825], [1.886, 6.403, 16.626], [10.274, 8.766, 14.681], [1.724, 9.583, 12.37], [6.963, 6.134, 8.155], [6.933, 4.547, 8.445], [9.608, 9.73, 11.071], [4.485, 0.013, 5.177], [0.167, 5.306, 11.842], [4.47, 0.942, 7.691], [2.214, 0.114, 11.197], [0.477, 1.61, 7.834], [4.698, 9.013, 7.24], [1.615, 8.083, 7.026], [1.083, 5.429, 14.229], [10.166, 5.999, 9.318], [4.222, 6.594, 6.52], [0.018, 2.786, 12.327], [8.856, 3.95, 10.222], [10.227, 4.294, 7.177], [6.672, 10.283, 8.554], [6.636, -0.159, 14.348], [3.408, 4.532, 10.568], [5.058, 1.201, 6.174], [3.518, 6.051, 12.704], [3.952, 9.093, 5.776], [10.061, 10.441, 9.66], [4.401, 7.62, 5.24], [2.312, 8.982, 5.817], [0.42, 6.954, 6.954], [2.152, 3.785, 12.852], [8.428, 6.353, 7.452], [3.027, 3.526, 9.384], [5.656, 6.439, 7.263], [0.387, 8.88, 11.69], [4.059, 3.789, 8.115], [3.63, 0.668, 10.653], [3.146, 1.986, 9.838], [7.557, 3.396, 9.409], [4.502, 2.638, 5.723], [7.608, 0.792, 7.655], [0.862, 3.185, 7.652], [8.03, 2.126, 8.526], [7.345, 7.491, 10.957], [1.316, 0.126, 13.528], [9.521, 5.377, 10.682], [9.959, 5.845, 7.693], [2.048, 3.235, 6.551], [8.31, 8.807, 10.879], [10.395, 0.1, 8.088], [6.819, 7.105, 9.451], [1.39, 3.783, 9.078], [3.802, 5.15, 5.919], [4.254, 9.947, 9.758], [7.087, 0.793, 13.113], [8.996, 0.065, 7.226], [9.645, 3.916, 14.182], [3.422, 4.543, 12.182], [0.916, 9.347, 7.827], [0.473, 4.21, 13.061], [4.712, 1.05, 11.748], [9.414, 0.542, 11.953], [6.688, 1.162, 6.339], [8.336, 6.257, 11.342], [2.917, 7.122, 7.435], [6.47, 2.808, 10.46], [5.812, 3.724, 18.0], [1.369, 2.583, 19.171], [3.826, 1.775, 14.235], [6.602, 10.004, 23.807], [4.692, 7.595, 13.42], [7.775, 5.709, 17.565], [8.532, 5.28, 22.167], [7.91, 0.156, 17.334], [8.791, 9.233, 19.333], [9.796, 3.24, 21.425], [6.576, 7.579, 19.632], [2.368, -0.042, 17.87], [8.358, 4.814, 15.498], [5.824, 5.957, 14.219], [9.788, -0.207, 17.921], [6.186, 5.682, 18.771], [0.038, 1.604, 20.512], [5.13, 5.08, 22.676], [10.22, 4.714, 18.903], [5.39, 1.561, 20.772], [3.424, 7.0, 20.342], [3.443, 8.671, 22.635], [2.576, 6.66, 18.616], [10.202, 5.15, 20.906], [7.469, 6.858, 21.46], [4.078, 2.36, 19.416], [6.722, 3.623, 15.591], [4.172, 7.707, 15.406], [6.515, 4.081, 23.65], [0.744, 1.184, 16.951], [0.235, 6.781, 21.931], [5.362, 9.122, 22.616], [0.069, 3.066, 17.645], [5.725, 8.973, 17.312], [7.276, 1.946, 21.717], [6.158, 5.28, 20.779], [3.021, 4.673, 18.788], [3.464, -0.219, 19.64], [1.854, 1.743, 21.551], [8.968, 6.671, 20.024], [2.607, -0.185, 21.379], [5.928, 7.15, 22.787], [8.715, 3.064, 16.816], [9.589, 6.588, 18.072], [1.627, 3.728, 16.325], [6.248, -0.464, 20.999], [4.488, 3.367, 21.653], [0.734, 7.332, 19.158], [3.376, 5.811, 23.178], [2.751, 3.333, 20.564], [0.77, 9.308, 16.976], [6.821, 9.59, 18.899], [8.411, 8.537, 22.078], [9.755, 0.072, 21.522], [9.62, 0.98, 14.896], [8.767, 1.667, 23.756], [2.6, -0.394, 15.68], [1.703, 4.906, 21.144], [4.323, 0.557, 22.203], [7.036, 2.0, 17.161], [7.68, 9.186, 14.724], [8.045, 0.196, 22.637], [9.435, 1.699, 18.848], [10.088, 8.534, 20.848], [8.169, 3.323, 22.852], [3.18, 8.465, 17.699], [0.825, -0.157, 19.434], [6.34, 1.124, 18.962], [2.326, 6.939, 21.934], [1.321, 8.87, 21.683], [3.879, 3.349, 17.543], [8.966, 1.958, 13.317], [6.118, 7.707, 11.981], [6.026, 2.304, 12.133], [2.684, 3.124, 14.666], [4.151, 0.517, 15.264], [6.197, 0.888, 15.581], [2.125, 8.179, 15.929], [4.768, 3.728, 12.662], [0.602, -0.11, 15.191], [10.147, 5.269, 16.48], [7.258, 3.238, 13.116], [4.696, 6.503, 17.718], [4.104, 4.135, 15.647], [8.524, 6.67, 14.8], [1.644, 6.798, 12.78], [5.446, 4.274, 14.445], [8.986, 8.161, 16.886], [3.754, 1.378, 17.029], [0.576, 1.502, 11.148]]}, "run_times": ["melt and quench of 2 cells with the learned potential PET-MAD, 64 runs (162 atoms): 2,114 to 5,623 s each on 4 vCPUs (AMD EPYC, Intel Xeon).", "r²SCAN relaxation, 128 runs (162 atoms): 72 to 1,006 s each on 16 vCPUs (AMD EPYC, Intel Xeon).", "HSE06 single point, 4 runs (162 atoms): 407 to 1,090 s each on 16 vCPUs (AMD EPYC, Intel Xeon)."]}